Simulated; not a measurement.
{"formula": "CaLaB12", "space_group": "P4/mmm", "property": "optical response and colour of a metal", "method": {"name": "r²SCAN", "program": "dft", "known_error": "In our tests on 21 metals, its reflectance near 633 nm missed the measured one by 4 percentage points in the median, but by 19 to 28 in copper, TiN and AuAl₂, and in an earlier test by 38 in VN."}, "notes": ["The spectrum is that of independent particles, without local fields or spin–orbit coupling. The free electrons' damping isn't calculated, but taken as 0.1 eV. The transitions between bands are smeared by 0.1 eV, and their lifetimes, which would smooth peaks and dips, are left out.", "A reflectance is a flat surface's at normal incidence, and the colour is that of its mirror reflection in daylight. They and ε are means over polarisations. The film is free-standing and has that mean ε, and the sunlight is AM1.5G. The sphere is far smaller than the wavelength, and a value for a range is a mean over photon energy.", "r²SCAN misplaces the f levels of La, so the transitions from or to them are unreliable.", "The lowest plasmon is taken as the first energy at which ε₁ rises through zero with an ε₂ under 2, or under 5 if that zero is sharp. The strongest peak of energy loss can lie far higher."], "structure": {"cell": {"a": 4.143, "c": 8.29}, "sites": [["Ca", "1a", 0, 0, 0], ["La", "1b", 0, 0, 0.5], ["B", "2h", 0.5, 0.5, 0.1], ["B", "2h", 0.5, 0.5, 0.3991], ["B", "8t", 0.2008, 0.5, 0.2488]], "relaxed_in": "r²SCAN", "starting_structure": "a calculated one, made by putting other elements into a structure from the Materials Project or the Crystallography Open Database and relaxing it with the learned potential PET-OMat"}, "values": {"unscreened_plasma_energy_of_free_electrons_eV": 4.07, "least_unscreened_plasma_energy_over_polarisations_eV": 3.62, "polarisation_of_plasmon_and_onset": "across c", "lowest_plasmon_eV": 1.43, "interband_onset_eV": null, "width_of_clear_window_above_plasmon_eV": 0.68, "reflectance_percent": {"450 nm": 29, "550 nm": 27, "633 nm": 18, "650 nm": 16}, "permittivity_at_633_nm": {"ε1": 6.0, "ε2": 0.68}, "interband_ε2": {"0.5 eV": 14, "0.75 eV": 7.1, "1 eV": 1.9, "1.25 eV": 0.78, "1.5 eV": 0.4, "2 eV": 0.53, "3 eV": 5.6, "5 eV": 8.9}, "colour_CIELAB": {"L*": 57, "a*": -9, "b*": -6, "C*": 11}, "sunlight_absorbed_by_an_opaque_piece_percent": 60, "daylight_through_a_10_nm_film_percent": 69, "width_of_hyperbolic_range_eV": 0.0, "absorption_of_a_small_sphere_in_water_um2_per_um3": {"400 to 700 nm": 6.1, "700 to 1350 nm": 20}, "mean_interband_ε2_from_800_to_2500_nm": 3.9}, "ground_state": {"method": "r²SCAN", "program": "dft", "energy_above_hull_meV_per_atom": 1, "magnetic_order": "none"}, "notes_on_the_results": {"notes": ["The free electrons' plasma energy is 4.07 eV (4.3 across c and 3.6 along c). The plasmon is given for light polarised across c, where the crystal conducts best. With the transitions between bands, the lowest plasmon lies at 1.43 eV, where that polarisation's ε₁ rises through zero and ε₂, with the free electrons' part, is 0.74. By axis, the lowest plasmons are: 1.43 eV across c and 1.50 eV along c.", "Up to 8 eV, the mean ε₂ of the transitions between bands has local peaks of 10 at 4.4 eV and 8.6 at 6.7 eV. For light polarised across c, the ε₂ of the transitions between bands is already over 1 at 0.3 eV, the lowest energy that is looked at, so no onset is given. But it falls under 1 higher up. Counting only energies below 5 eV, it stays there longest from 0.67 eV, and that stretch ends at 2.11 eV. It stays under 1 from the plasmon up to 2.11 eV, which is a clear window of 0.68 eV.", "Between 0.5 and 5 eV, a small sphere of it in water absorbs with its most prominent peak at 1.25 eV, where its cross-section for each volume is 95 μm² per μm³ and ε is −3.4 + 1.1i for the polarisation that absorbs most. The sphere's plasmon needs ε₁ near −3.5 and a small ε₂.", "From 7.20 eV to 7.27 eV, ε₁ is negative for one polarisation and positive for another, and that is the widest of several such stretches. But to count as hyperbolic it has to be larger in size than ε₂ in both, and no such range is 0.05 eV wide. Within that stretch it comes nearest at 7.24 eV, where ε is −0.11 + 7.0i across c and 0.13 + 7.1i along c."]}, "run_times": {"this_property": ["r²SCAN single point with independent-particle optics (14 atoms, 432 k-points, 66 empty bands, k·p interpolation between the k-points): 6.7 min on 4 vCPUs (AMD EPYC)."]}}